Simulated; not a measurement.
{"material": "amorphous SiO₂/largely crystalline HfO₂ with an oxide layer of 75% Pb and 25% Ta", "family": "dipole layers between amorphous silica and largely crystalline hafnia", "design": {"dopant": "Pb", "codopant": "Ta", "share": 25}, "added_cations_1e14_per_cm2": {"Pb": 5.44, "Ta": 1.81}, "method": "Learned potentials made this structure. NEP89 quenched the two films, and PET-MAD relaxed them, and then, with every mass set to 25 u, melted the middle of the stack at 5000 K, held it at 3200 K for 4.5 ps, cooled it to 1400 K in 9 ps and then to 100 K, and relaxed it. r²SCAN at 500 eV (PAW, Γ point, dipole correction) then relaxed it for up to 12 steps, towards 0.12 eV/Å. Atoms tagged 0 stayed where the potentials put them, and those tagged 2 moved as one body. The undoped stacks' and crystalline oxides' values were calculated beforehand in the DFT code, with the same PAW files. A threshold shift is the vacuum step of a blank, which is the same stack with a layer of HfO₂, less this stack's.", "check_against_measurements": "This method missed its check: for six elements, differences between mean shifts were 0.32 V off, where 0.25 was allowed and predicting no change gives 0.44. That supports a large change's direction, and not its size. The other quantities are unchecked. No measured shift was compared for Pb.", "limits": "There is no silicon channel, gate metal or fixed charge, and the layer was put at the interface by hand. The potentials have no explicit long-range electrostatics. PET-MAD's energies favour large dipoles more than r²SCAN's do, so it probably exaggerates differences between layers. The slab's free faces can set its gap. The melt's height is fixed by an assumed volume for each oxide, which the added thickness mostly repeats.", "note": "This is one small glass. Its step scatters from glass to glass by 0.6 to 1.2 V, depending on the layer, so only the mean of many is a prediction. A state's shares are as the DFT code divides it among the atoms, and another division would give other shares.", "zero_of_the_shifts": "The blank only adds HfO₂ to HfO₂, which should shift nothing, yet its vacuum step lies 0.26 ± 0.05 V from that of the stack with no layer, for an unknown cause. So the zero of these shifts is unsure by about that much, and those from the blank were mostly more negative than the measured ones.", "threshold_shift_of_all_cells_V": {"mean": -0.718, "standard_error": 0.073, "cells": 128, "mean_from_the_stack_with_no_layer": -0.453}, "r2SCAN": {"vacuum_step_hafnia_less_silica_eV": -0.452, "slab_gap_eV": 3.62, "highest_filled_state_shares": {"Si": 0.0, "O": 0.94, "Hf": 0.02, "Ta": 0.0, "Pb": 0.04}, "lowest_empty_state_shares": {"Si": 0.01, "O": 0.38, "Hf": 0.04, "Ta": 0.03, "Pb": 0.54}, "threshold_shift_V": -1.332, "largest_force_left_eV_per_angstrom": 0.385, "dopants": {"Pb": {"effective_coordination_number": 3.35, "oxygen_bond_angstrom": 2.297, "share_of_its_oxygens_on_Si": 0.12, "share_of_its_oxygens_on_Hf": 0.65}, "Ta": {"effective_coordination_number": 4.74, "oxygen_bond_angstrom": 1.932, "share_of_its_oxygens_on_Si": 0.0, "share_of_its_oxygens_on_Hf": 0.64}}, "Si_O_Si_bridges": 47, "oxygens_on_one_Si": 2, "O_O_bonds": 0}, "structure_from_the_learned_potentials": {"cell_angstrom": [10.5, 10.5, 30.0], "elements": "Si Si Si O O Si O Si O O O O O Si O Si O Si O O O Si O O Si O O O O O Si Si Si O Si Si O Si O O O O Si O Si O O O O O Si Si O O O Si Si O O O Si O O Si O O O O O O O O O O Hf O Hf Hf Hf O O Hf O O O O O O Hf Hf O Hf Hf O O Hf Hf O O Hf Hf Hf O O O Hf O Hf O Hf Hf O O O O O Hf O O Hf O O O O O O O O O O Hf O O O O O Hf O O Hf O O O Hf O O Ta Pb O Pb O Pb O O O O O Pb Ta Pb Pb O O", "tags": "0111111110000101010111011111001000110011111001111100000000010000100101112111222211211221122121221212212121112212111211221111212112112221212222211111111111111111111", "positions_angstrom": [[6.223, 4.49, 6.656], [6.148, 4.324, 9.724], [8.393, 2.516, 10.555], [4.165, 3.169, 12.395], [8.962, 7.589, 13.212], [1.274, 5.751, 10.761], [0.996, 4.985, 9.374], [9.487, 7.447, 11.689], [10.366, 6.069, 11.549], [4.187, 0.811, 6.005], [7.568, 8.087, 6.107], [6.368, 3.982, 8.184], [7.666, 4.291, 5.908], [5.082, 7.45, 12.428], [9.73, 7.758, 7.588], [4.544, 1.6, 12.108], [4.166, 2.169, 8.199], [7.338, 0.554, 12.254], [9.373, 4.705, 7.842], [4.451, 4.426, 17.248], [3.542, 0.667, 12.944], [2.86, 9.695, 12.757], [4.89, 8.663, 6.46], [10.487, 8.66, 11.318], [7.694, 8.395, 13.898], [6.866, 5.713, 9.987], [7.013, 10.321, 10.846], [8.522, 1.651, 11.936], [3.679, 10.112, 8.299], [10.27, 10.38, 7.316], [7.491, 0.149, 9.333], [9.988, 9.17, 8.329], [6.169, 7.696, 6.916], [6.127, 0.39, 8.48], [6.8, 7.3, 10.006], [3.909, 4.597, 11.656], [9.416, 6.224, 5.558], [9.2, 7.764, 6.053], [9.656, 3.454, 10.226], [2.307, 4.842, 11.619], [3.968, 8.49, 12.897], [8.226, 7.598, 10.704], [1.381, 8.67, 10.468], [8.571, 9.499, 9.006], [10.389, 3.931, 8.855], [5.586, 7.807, 10.943], [8.333, 1.525, 9.281], [6.955, 3.266, 10.651], [2.005, 7.168, 10.478], [7.74, 9.922, 13.31], [9.216, 4.729, 6.212], [3.746, 9.859, 6.678], [6.428, 7.874, 8.539], [5.076, 3.48, 6.05], [2.205, 9.547, 6.138], [0.645, 10.102, 5.982], [0.906, 2.618, 6.313], [0.977, 9.071, 8.95], [0.717, 1.18, 5.51], [4.599, 4.454, 10.193], [3.995, 2.358, 6.579], [5.842, 6.102, 6.617], [2.51, 2.918, 6.187], [4.596, 0.791, 8.962], [4.483, 1.149, 10.534], [0.59, 2.769, 7.933], [10.373, 3.712, 5.636], [2.394, 9.679, 11.175], [10.183, 8.895, 5.287], [6.33, 7.583, 13.473], [6.024, 1.357, 12.713], [4.573, 5.879, 12.443], [9.726, 4.647, 22.891], [5.071, 1.755, 16.465], [7.936, 4.738, 19.249], [2.432, 5.858, 15.417], [0.977, 0.512, 23.184], [6.226, 8.421, 24.281], [2.722, 3.174, 24.283], [6.226, 9.894, 22.891], [2.672, 3.522, 19.007], [9.8, 2.184, 20.647], [6.225, 1.922, 22.698], [0.937, 0.739, 20.994], [2.306, 8.549, 18.594], [4.474, 1.877, 24.656], [0.976, 1.882, 24.656], [4.527, 0.82, 21.008], [6.142, 2.036, 20.63], [9.726, 3.176, 24.283], [2.727, 9.897, 22.897], [9.715, 7.408, 20.583], [6.223, 3.173, 24.282], [0.185, 3.076, 15.925], [0.976, 7.13, 24.656], [9.729, 8.425, 24.285], [6.646, 2.383, 17.358], [2.726, 1.925, 22.698], [4.486, 8.525, 20.364], [4.475, 0.51, 23.182], [4.473, 5.759, 23.176], [8.041, 9.962, 19.46], [6.229, 7.171, 22.694], [4.47, 6.056, 21.025], [7.972, 1.878, 24.654], [0.931, 10.034, 19.222], [6.228, 5.948, 19.105], [2.75, 2.093, 20.576], [7.977, 7.128, 24.65], [0.975, 5.764, 23.18], [6.224, 7.4, 20.57], [0.972, 4.324, 24.709], [8.078, 3.276, 20.619], [9.627, 0.848, 19.106], [6.091, 3.391, 19.07], [4.474, 4.319, 24.704], [1.004, 4.797, 19.363], [1.013, 6.059, 20.99], [9.732, 1.927, 22.699], [2.726, 8.423, 24.283], [1.066, 8.067, 16.287], [4.428, 3.317, 20.83], [9.632, 5.886, 19.217], [7.96, 8.57, 20.92], [7.974, 4.32, 24.705], [7.919, 6.053, 21.052], [9.728, 9.897, 22.896], [9.681, 8.81, 18.997], [0.976, 3.311, 20.868], [6.225, 4.644, 22.891], [2.752, 7.504, 20.554], [7.934, 0.754, 21.086], [4.477, 7.126, 24.65], [2.724, 7.174, 22.696], [9.736, 7.176, 22.697], [2.59, 0.798, 19.023], [7.974, 5.759, 23.178], [6.617, 0.932, 18.868], [2.722, 4.647, 22.894], [7.975, 0.509, 23.183], [4.478, 9.567, 24.708], [7.974, 9.569, 24.708], [0.978, 9.573, 24.713], [4.447, 4.708, 19.321], [2.81, 6.114, 19.033], [1.01, 5.545, 17.445], [9.98, 2.013, 17.241], [4.568, 5.534, 15.325], [6.679, 8.6, 18.721], [3.076, 2.624, 16.751], [8.312, 1.424, 16.655], [0.039, 9.677, 15.158], [4.186, 7.403, 16.743], [7.827, 4.086, 17.34], [10.096, 3.295, 18.742], [0.648, 0.531, 17.14], [1.709, 9.468, 13.789], [6.706, 7.223, 16.967], [2.31, 7.018, 17.107], [4.41, 9.856, 18.427], [0.195, 5.286, 15.376], [1.004, 8.59, 20.758], [7.917, 8.436, 15.464]]}, "structure_after_r2SCAN": {"cell_angstrom": [10.5, 10.5, 30.0], "elements": "Si Si Si O O Si O Si O O O O O Si O Si O Si O O O Si O O Si O O O O O Si Si Si O Si Si O Si O O O O Si O Si O O O O O Si Si O O O Si Si O O O Si O O Si O O O O O O O O O O Hf O Hf Hf Hf O O Hf O O O O O O Hf Hf O Hf Hf O O Hf Hf O O Hf Hf Hf O O O Hf O Hf O Hf Hf O O O O O Hf O O Hf O O O O O O O O O O Hf O O O O O Hf O O Hf O O O Hf O O Ta Pb O Pb O Pb O O O O O Pb Ta Pb Pb O O", "tags": "0111111110000101010111011111001000110011111001111100000000010000100101112111222211211221122121221212212121112212111211221111212112112221212222211111111111111111111", "positions_angstrom": [[6.223, 4.49, 6.656], [6.162, 4.326, 9.727], [8.387, 2.506, 10.568], [4.178, 3.112, 12.364], [8.997, 7.542, 13.219], [1.295, 5.736, 10.762], [1.022, 4.952, 9.382], [9.484, 7.426, 11.686], [10.379, 6.054, 11.526], [4.187, 0.811, 6.005], [7.568, 8.087, 6.107], [6.368, 3.982, 8.184], [7.666, 4.291, 5.908], [5.109, 7.39, 12.458], [9.73, 7.758, 7.588], [4.557, 1.542, 12.102], [4.166, 2.169, 8.199], [7.366, 0.509, 12.291], [9.373, 4.705, 7.842], [5.785, 3.261, 16.873], [3.553, 0.603, 12.938], [2.872, 9.627, 12.743], [4.89, 8.663, 6.46], [10.486, 8.632, 11.293], [7.738, 8.358, 13.926], [6.925, 5.696, 9.951], [7.02, 10.307, 10.865], [8.51, 1.648, 11.954], [3.679, 10.112, 8.299], [10.27, 10.38, 7.316], [7.486, 0.14, 9.346], [9.988, 9.17, 8.329], [6.169, 7.696, 6.916], [6.127, 0.39, 8.48], [6.792, 7.279, 10.008], [3.945, 4.583, 11.694], [9.416, 6.224, 5.558], [9.2, 7.764, 6.053], [9.646, 3.447, 10.22], [2.34, 4.849, 11.64], [3.976, 8.432, 12.893], [8.209, 7.6, 10.72], [1.383, 8.649, 10.459], [8.571, 9.499, 9.006], [10.389, 3.931, 8.855], [5.546, 7.709, 10.932], [8.326, 1.516, 9.296], [6.946, 3.255, 10.659], [2.015, 7.15, 10.451], [7.815, 9.887, 13.337], [9.216, 4.729, 6.212], [3.746, 9.859, 6.678], [6.428, 7.874, 8.539], [5.076, 3.48, 6.05], [2.205, 9.547, 6.138], [0.645, 10.102, 5.982], [0.906, 2.618, 6.313], [0.977, 9.071, 8.95], [0.717, 1.18, 5.51], [4.621, 4.48, 10.215], [3.995, 2.358, 6.579], [5.842, 6.102, 6.617], [2.51, 2.918, 6.187], [4.596, 0.791, 8.962], [4.498, 1.118, 10.533], [0.59, 2.769, 7.933], [10.373, 3.712, 5.636], [2.406, 9.647, 11.164], [10.183, 8.895, 5.287], [6.394, 7.578, 13.413], [6.026, 1.3, 12.75], [4.638, 5.809, 12.524], [11.006, 3.425, 22.538], [6.45, 0.681, 15.996], [9.176, 3.523, 18.866], [3.84, 4.411, 15.184], [2.257, -0.71, 22.831], [7.506, 7.198, 23.928], [4.002, 1.952, 23.931], [7.506, 8.672, 22.539], [3.981, 2.286, 18.626], [11.112, 0.97, 20.296], [7.505, 0.7, 22.346], [2.209, -0.479, 20.665], [3.541, 7.268, 18.194], [5.754, 0.655, 24.304], [2.256, 0.66, 24.304], [5.816, -0.405, 20.636], [7.433, 0.812, 20.268], [11.005, 1.954, 23.931], [4.007, 8.675, 22.545], [10.982, 6.149, 20.231], [7.502, 1.95, 23.93], [1.603, 1.814, 15.627], [2.256, 5.908, 24.304], [11.009, 7.203, 23.932], [8.012, 1.108, 16.987], [4.006, 0.702, 22.345], [5.732, 7.295, 20.016], [5.755, -0.712, 22.83], [5.753, 4.536, 22.824], [9.322, 8.728, 19.143], [7.509, 5.948, 22.342], [5.765, 4.826, 20.673], [9.251, 0.655, 24.302], [2.207, 8.785, 18.907], [7.502, 4.746, 18.712], [4.036, 0.878, 20.225], [9.256, 5.905, 24.297], [2.255, 4.541, 22.828], [7.491, 6.168, 20.217], [2.252, 3.102, 24.357], [9.382, 2.048, 20.214], [10.923, -0.401, 18.773], [7.379, 2.148, 18.681], [5.754, 3.096, 24.352], [2.31, 3.576, 18.984], [2.3, 4.826, 20.629], [11.012, 0.704, 22.347], [4.006, 7.2, 23.93], [2.672, 6.842, 15.65], [5.722, 2.094, 20.464], [10.912, 4.6, 18.891], [9.249, 7.339, 20.59], [9.254, 3.098, 24.353], [9.184, 4.825, 20.689], [11.008, 8.675, 22.544], [10.943, 7.548, 18.629], [2.282, 2.107, 20.526], [7.505, 3.422, 22.538], [4.026, 6.249, 20.211], [9.21, -0.469, 20.738], [5.757, 5.903, 24.297], [4.004, 5.952, 22.344], [11.016, 5.954, 22.345], [3.835, -0.456, 18.702], [9.254, 4.537, 22.826], [7.902, -0.318, 18.513], [4.002, 3.424, 22.542], [9.255, -0.714, 22.831], [5.758, 8.345, 24.355], [9.254, 8.347, 24.356], [2.258, 8.35, 24.361], [5.751, 3.483, 18.948], [4.11, 4.856, 18.689], [2.245, 4.459, 17.09], [11.342, 0.725, 16.889], [5.975, 4.272, 14.921], [7.918, 7.39, 18.435], [4.429, 1.485, 16.338], [9.694, 0.145, 16.27], [0.869, 8.177, 15.285], [5.578, 6.128, 16.39], [9.198, 2.781, 16.991], [11.505, 1.998, 18.366], [1.889, -0.858, 16.79], [1.675, 9.406, 13.734], [7.924, 6.296, 16.524], [3.678, 5.794, 16.725], [5.702, 8.678, 18.111], [1.611, 3.948, 14.996], [2.28, 7.353, 20.412], [7.892, 8.244, 15.493]]}, "run_times": ["melt and quench of 2 cells with the learned potential PET-MAD, 64 runs (163 atoms): 2,686 to 6,185 s each on 4 vCPUs (AMD EPYC).", "r²SCAN relaxation, 128 runs (163 atoms): 104 to 767 s each on 16 vCPUs (AMD EPYC, Intel Xeon).", "HSE06 single point, 4 runs (163 atoms): 394 to 766 s each on 16 vCPUs (AMD EPYC, Intel Xeon)."]}